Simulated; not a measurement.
{"material": "amorphous SiO₂/largely crystalline HfO₂ with an oxide layer of 75% Sr and 25% B", "family": "dipole layers between amorphous silica and largely crystalline hafnia", "design": {"dopant": "B", "codopant": "Sr", "share": 75}, "added_cations_1e14_per_cm2": {"B": 1.81, "Sr": 5.44}, "method": "Learned potentials made this structure. NEP89 quenched the two films, and PET-MAD relaxed them, and then, with every mass set to 25 u, melted the middle of the stack at 5000 K, held it at 3200 K for 4.5 ps, cooled it to 1400 K in 9 ps and then to 100 K, and relaxed it. r²SCAN at 500 eV (PAW, Γ point, dipole correction) then relaxed it for up to 12 steps, towards 0.12 eV/Å. Atoms tagged 0 stayed where the potentials put them, and those tagged 2 moved as one body. The undoped stacks' and crystalline oxides' values were calculated beforehand in the DFT code, with the same PAW files. A threshold shift is the vacuum step of a blank, which is the same stack with a layer of HfO₂, less this stack's.", "check_against_measurements": "This method missed its check: for six elements, differences between mean shifts were 0.32 V off, where 0.25 was allowed and predicting no change gives 0.44. That supports a large change's direction, and not its size. The other quantities are unchecked. No measured shift was compared for B. Measured with Sr alone, in other stacks: the most negative of five caps of unknown dose (Kirsch et al., Applied Physics Letters, 2008), whose shifts were 0.25 to 0.6 V in size (Sivasubramani et al., VLSI Symposium 2007).", "limits": "There is no silicon channel, gate metal or fixed charge, and the layer was put at the interface by hand. The potentials have no explicit long-range electrostatics. PET-MAD's energies favour large dipoles more than r²SCAN's do, so it probably exaggerates differences between layers. The slab's free faces can set its gap. The melt's height is fixed by an assumed volume for each oxide, which the added thickness mostly repeats.", "note": "This is one small glass. Its step scatters from glass to glass by 0.6 to 1.2 V, depending on the layer, so only the mean of many is a prediction. A state's shares are as the DFT code divides it among the atoms, and another division would give other shares.", "zero_of_the_shifts": "The blank only adds HfO₂ to HfO₂, which should shift nothing, yet its vacuum step lies 0.26 ± 0.05 V from that of the stack with no layer, for an unknown cause. So the zero of these shifts is unsure by about that much, and those from the blank were mostly more negative than the measured ones.", "threshold_shift_of_all_cells_V": {"mean": -0.932, "standard_error": 0.089, "cells": 127, "mean_from_the_stack_with_no_layer": -0.661}, "r2SCAN": {"vacuum_step_hafnia_less_silica_eV": -0.811, "slab_gap_eV": 4.149, "highest_filled_state_shares": {"O": 0.95, "Si": 0.03, "Hf": 0.0, "Sr": 0.02, "B": 0.0}, "lowest_empty_state_shares": {"O": 0.5, "Si": 0.04, "Hf": 0.34, "Sr": 0.1, "B": 0.03}, "threshold_shift_V": -0.456, "largest_force_left_eV_per_angstrom": 0.098, "dopants": {"B": {"effective_coordination_number": 2.91, "oxygen_bond_angstrom": 1.374, "share_of_its_oxygens_on_Si": 0.17, "share_of_its_oxygens_on_Hf": 0.67}, "Sr": {"effective_coordination_number": 4.75, "oxygen_bond_angstrom": 2.483, "share_of_its_oxygens_on_Si": 0.6, "share_of_its_oxygens_on_Hf": 0.4}}, "Si_O_Si_bridges": 43, "oxygens_on_one_Si": 10, "O_O_bonds": 0}, "structure_from_the_learned_potentials": {"cell_angstrom": [10.5, 10.5, 29.0], "elements": "O O Si O O O O O O Si Si O Si Si Si O O O Si O O O Si O O O Si Si O O Si O O O Si O Si O O Si O O O O O Si O Si O Si Si O O Si Si Si O O O O O Si O O O O Si Si O O O O Hf O O Hf Hf O O Hf O O O Hf O O O O O O O O O Hf O O O Hf Hf O O Hf O Hf O O Hf O Hf O Hf O O O Hf O Hf Hf O O O O O Hf Hf O Hf Hf Hf Hf O O O O O O Hf O O O O Hf O O O Sr Sr O B Sr Sr O O Sr B O Sr O O O O", "tags": "01111011100000101111101111100001011011100010001001100011011011101101010121122121111122211211222211222111122221212111122222112112111111221122222211111111111111111", "positions_angstrom": [[4.499, 5.243, 8.107], [1.783, 2.761, 9.991], [4.998, 4.83, 12.297], [0.643, 0.605, 13.954], [6.278, 10.483, 13.323], [5.368, 9.921, 7.937], [4.46, 8.462, 13.924], [9.433, 0.548, 10.904], [3.255, 0.785, 14.271], [0.792, 3.009, 8.758], [7.914, 2.068, 6.483], [8.447, 5.785, 8.617], [2.76, 0.124, 5.743], [0.438, 2.083, 5.973], [6.982, 7.814, 10.572], [2.792, 8.955, 5.329], [2.467, 7.381, 11.279], [2.246, 10.066, 12.036], [4.068, 8.277, 15.54], [7.875, 6.806, 11.575], [8.207, 8.834, 10.083], [0.823, 3.657, 5.588], [5.821, 8.975, 13.161], [6.014, 1.366, 9.901], [0.484, 8.922, 10.446], [7.827, 2.674, 11.196], [1.426, 3.212, 11.537], [3.788, 9.513, 8.13], [1.086, 4.467, 8.039], [6.609, 2.054, 5.478], [2.963, 7.455, 6.16], [5.894, 8.53, 11.548], [4.731, 3.863, 5.853], [6.365, 4.096, 9.547], [5.496, 5.5, 9.412], [4.02, 1.155, 5.324], [2.272, 6.111, 12.362], [3.429, 5.412, 17.787], [7.07, 8.061, 13.814], [8.201, 5.135, 7.16], [9.337, 1.757, 5.73], [6.716, 5.608, 6.591], [10.331, 2.905, 11.855], [8.079, 3.522, 7.187], [2.84, 0.066, 7.362], [6.01, 0.874, 8.353], [6.247, 6.976, 9.392], [5.057, 2.26, 6.011], [9.622, 5.495, 6.389], [9.311, 2.158, 10.83], [6.319, 2.832, 10.568], [3.342, 8.028, 7.637], [1.396, 0.926, 5.283], [5.08, 5.308, 6.578], [2.14, 8.944, 10.868], [8.38, 7.477, 13.02], [7.493, 1.018, 7.674], [9.228, 8.835, 12.475], [3.538, 5.203, 12.902], [1.676, 6.366, 6.177], [4.807, 5.594, 10.862], [2.059, 0.734, 13.196], [9.776, 2.912, 9.437], [4.261, 6.503, 5.78], [3.176, 9.447, 9.684], [9.078, 6.482, 13.998], [0.707, 5.04, 6.526], [9.5, 9.412, 10.937], [0.707, 1.94, 7.555], [1.486, 4.851, 11.502], [5.08, 1.998, 7.624], [5.249, 3.201, 11.753], [9.116, 4.672, 22.178], [5.58, 10.183, 19.939], [7.395, 7.638, 17.874], [3.865, 2.086, 23.284], [7.365, 2.086, 23.286], [3.822, 2.76, 18.064], [5.614, 6.035, 23.659], [2.171, 8.937, 18.411], [2.087, 10.191, 20.085], [5.742, 7.423, 19.827], [9.156, 7.51, 19.685], [9.185, 8.959, 18.048], [0.361, 8.809, 21.902], [9.117, 3.23, 23.708], [3.864, 8.808, 21.899], [8.772, 3.55, 16.278], [5.705, 2.176, 19.705], [3.868, 6.086, 21.7], [7.435, 4.931, 18.152], [0.505, 7.733, 17.973], [7.359, 8.807, 21.901], [9.109, 9.921, 22.185], [7.362, 6.088, 21.7], [9.11, 0.786, 23.658], [4.247, 6.614, 15.798], [0.373, 6.412, 19.58], [5.612, 9.924, 22.188], [7.369, 3.558, 21.892], [2.114, 3.228, 23.702], [0.364, 1.07, 19.581], [9.098, 2.239, 19.595], [5.7, 3.679, 18.333], [9.184, 4.97, 20.031], [0.365, 6.089, 21.699], [5.617, 4.674, 22.177], [5.613, 0.79, 23.665], [0.361, 7.331, 23.288], [9.151, 10.236, 20.018], [3.863, 7.332, 23.288], [3.462, 0.057, 17.979], [9.108, 8.476, 23.713], [5.431, 4.902, 19.917], [9.252, 3.772, 18.264], [2.16, 4.972, 20.056], [7.473, 6.381, 19.562], [0.363, 2.085, 23.282], [2.112, 6.032, 23.655], [3.867, 3.556, 21.89], [2.113, 0.786, 23.655], [0.36, 0.838, 21.699], [9.33, 8.968, 16.115], [7.412, 1.006, 19.547], [7.359, 7.332, 23.289], [2.103, 2.245, 19.906], [2.085, 3.724, 18.508], [2.112, 9.92, 22.183], [5.806, 8.882, 18.256], [3.89, 6.465, 19.641], [2.11, 7.492, 19.922], [0.55, 2.495, 17.916], [1.42, 6.611, 13.553], [0.446, 10.273, 18.042], [3.87, 0.838, 21.701], [2.112, 8.475, 23.711], [3.853, 1.141, 19.563], [7.322, 1.868, 15.344], [7.36, 0.838, 21.702], [0.365, 3.558, 21.888], [5.61, 8.479, 23.717], [2.116, 4.672, 22.177], [9.113, 6.034, 23.657], [5.615, 3.232, 23.703], [6.113, 5.004, 13.387], [0.467, 7.227, 15.505], [8.674, 0.037, 14.436], [5.318, 8.968, 16.302], [4.254, 5.548, 16.646], [1.792, 0.741, 16.149], [5.293, 1.989, 14.047], [7.286, 2.42, 17.704], [3.942, 7.968, 18.296], [9.655, 5.489, 10.447], [7.798, 2.585, 16.344], [2.575, 8.716, 16.056], [7.052, 5.929, 15.419], [2.272, 2.264, 12.489], [5.199, 4.57, 16.482], [0.398, 5.025, 18.043], [7.452, 10.209, 18.044]]}, "structure_after_r2SCAN": {"cell_angstrom": [10.5, 10.5, 29.0], "elements": "O O Si O O O O O O Si Si O Si Si Si O O O Si O O O Si O O O Si Si O O Si O O O Si O Si O O Si O O O O O Si O Si O Si Si O O Si Si Si O O O O O Si O O O O Si Si O O O O Hf O O Hf Hf O O Hf O O O Hf O O O O O O O O O Hf O O O Hf Hf O O Hf O Hf O O Hf O Hf O Hf O O O Hf O Hf Hf O O O O O Hf Hf O Hf Hf Hf Hf O O O O O O Hf O O O O Hf O O O Sr Sr O B Sr Sr O O Sr B O Sr O O O O", "tags": "01111011100000101111101111100001011011100010001001100011011011101101010121122121111122211211222211222111122221212111122222112112111111221122222211111111111111111", "positions_angstrom": [[4.499, 5.243, 8.107], [1.803, 2.726, 9.954], [5.079, 4.869, 12.256], [0.739, 0.654, 13.866], [6.434, 10.574, 13.156], [5.368, 9.921, 7.937], [4.572, 8.597, 13.761], [9.494, 0.578, 10.8], [3.371, 0.78, 14.155], [0.792, 3.009, 8.758], [7.914, 2.068, 6.483], [8.447, 5.785, 8.617], [2.76, 0.124, 5.743], [0.438, 2.083, 5.973], [7.059, 7.854, 10.441], [2.792, 8.955, 5.329], [2.525, 7.364, 11.178], [2.281, 10.035, 11.986], [4.242, 8.443, 15.39], [7.944, 6.865, 11.462], [8.289, 8.861, 9.931], [0.823, 3.657, 5.588], [5.945, 9.074, 13.009], [6.029, 1.382, 9.893], [0.551, 8.942, 10.33], [7.861, 2.687, 11.171], [1.483, 3.2, 11.498], [3.788, 9.513, 8.13], [1.086, 4.467, 8.039], [6.609, 2.054, 5.478], [2.963, 7.455, 6.16], [5.999, 8.614, 11.406], [4.731, 3.863, 5.853], [6.389, 4.105, 9.509], [5.537, 5.522, 9.376], [4.02, 1.155, 5.324], [2.352, 6.106, 12.275], [3.591, 5.61, 17.593], [7.165, 8.14, 13.683], [8.201, 5.135, 7.16], [9.337, 1.757, 5.73], [6.716, 5.608, 6.591], [10.383, 2.906, 11.831], [8.079, 3.522, 7.187], [2.84, 0.066, 7.362], [6.01, 0.874, 8.353], [6.274, 7.004, 9.302], [5.057, 2.26, 6.011], [9.622, 5.495, 6.389], [9.345, 2.184, 10.803], [6.35, 2.851, 10.542], [3.342, 8.028, 7.637], [1.396, 0.926, 5.283], [5.08, 5.308, 6.578], [2.182, 8.93, 10.815], [8.466, 7.552, 12.893], [7.493, 1.018, 7.674], [9.306, 8.894, 12.338], [3.614, 5.222, 12.859], [1.676, 6.366, 6.177], [4.874, 5.639, 10.83], [2.155, 0.729, 13.108], [9.784, 2.966, 9.424], [4.261, 6.503, 5.78], [3.227, 9.468, 9.671], [9.202, 6.569, 13.852], [0.707, 5.04, 6.526], [9.569, 9.443, 10.799], [0.707, 1.94, 7.555], [1.565, 4.832, 11.443], [5.08, 1.998, 7.624], [5.292, 3.237, 11.726], [9.331, 4.857, 21.98], [5.777, 10.369, 19.726], [7.592, 7.796, 17.673], [4.079, 2.27, 23.086], [7.579, 2.271, 23.088], [4.043, 2.949, 17.902], [5.828, 6.219, 23.46], [2.372, 9.105, 18.22], [2.305, 10.38, 19.886], [5.954, 7.613, 19.634], [9.35, 7.68, 19.507], [9.379, 9.122, 17.889], [0.575, 8.993, 21.704], [9.332, 3.414, 23.51], [4.079, 8.992, 21.701], [8.969, 3.707, 16.083], [5.928, 2.363, 19.538], [4.083, 6.271, 21.502], [7.647, 5.096, 17.942], [0.701, 7.901, 17.806], [7.573, 8.991, 21.702], [9.324, 10.105, 21.987], [7.577, 6.272, 21.502], [9.325, 0.971, 23.46], [4.492, 6.792, 15.642], [0.58, 6.582, 19.39], [5.827, 10.109, 21.99], [7.584, 3.742, 21.694], [2.328, 3.412, 23.503], [0.574, 1.247, 19.397], [9.303, 2.416, 19.397], [5.929, 3.841, 18.162], [9.394, 5.142, 19.823], [0.58, 6.273, 21.5], [5.832, 4.859, 21.979], [5.828, 0.974, 23.466], [0.576, 7.516, 23.09], [9.361, 10.417, 19.82], [4.078, 7.517, 23.09], [3.638, 0.262, 17.775], [9.323, 8.66, 23.514], [5.653, 5.096, 19.716], [9.478, 3.935, 18.067], [2.368, 5.159, 19.861], [7.669, 6.549, 19.363], [0.578, 2.269, 23.084], [2.327, 6.217, 23.456], [4.082, 3.741, 21.692], [2.327, 0.97, 23.457], [0.575, 1.022, 21.501], [9.525, 9.114, 15.958], [7.619, 1.181, 19.355], [7.574, 7.516, 23.091], [2.304, 2.438, 19.725], [2.3, 3.901, 18.324], [2.327, 10.104, 21.985], [6.016, 9.06, 18.061], [4.093, 6.656, 19.456], [2.315, 7.676, 19.735], [0.762, 2.66, 17.726], [1.486, 6.629, 13.44], [0.64, 10.44, 17.868], [4.085, 1.022, 21.503], [2.327, 8.66, 23.513], [4.059, 1.322, 19.366], [7.512, 2.026, 15.154], [7.575, 1.022, 21.504], [0.58, 3.742, 21.69], [5.824, 8.663, 23.519], [2.331, 4.856, 21.979], [9.328, 6.219, 23.458], [5.83, 3.416, 23.505], [6.235, 5.07, 13.292], [0.626, 7.367, 15.376], [8.785, 0.135, 14.291], [5.481, 9.191, 16.117], [4.442, 5.716, 16.48], [1.896, 0.94, 16.019], [5.404, 2.002, 14.001], [7.484, 2.569, 17.506], [4.151, 8.156, 18.117], [9.707, 5.492, 10.44], [7.998, 2.74, 16.152], [2.74, 8.836, 15.914], [7.25, 5.994, 15.3], [2.361, 2.256, 12.411], [5.367, 4.716, 16.325], [0.607, 5.195, 17.845], [7.66, 10.38, 17.858]]}, "run_times": ["melt and quench of 2 cells with the learned potential PET-MAD, 64 runs (161 atoms): 2,542 to 6,473 s each on 4 vCPUs (AMD EPYC, Intel Xeon).", "r²SCAN relaxation, 127 runs (161 atoms): 115 to 875 s each on 16 vCPUs (AMD EPYC, Intel Xeon).", "HSE06 single point, 4 runs (161 atoms): 391 to 465 s each on 16 vCPUs (AMD EPYC)."]}